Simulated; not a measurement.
{"formula": "Sr2AgZn3Sn4", "space_group": "P-4m2", "property": "plasma frequency and Fermi velocity", "method": {"name": "r²SCAN", "program": "The DFT code and BoltzTraP2 26.3.1", "known_error": "In our tests on 28 metals, its plasma frequencies missed the measured ones by 13% in the median and were mostly too high, most of all in the magnets Fe and FeSn, at 1.7 and 2.6 times the measured."}, "notes": ["BoltzTraP2 interpolated the bands from 3696 irreducible k-points. The sums over the Fermi surface are at 300 K, without spin–orbit coupling. The plasma frequency is Drude's, unscreened. All electrons are taken to have one mean free path λ, which isn't calculated. Correlations that make electrons heavier are left out."], "structure": {"cell": {"a": 4.622, "c": 11.507}, "sites": [["Sr", "2g", 0, 0.5, 0.2436], ["Ag", "1a", 0, 0, 0], ["Zn", "1b", 0.5, 0.5, 0], ["Zn", "2g", 0, 0.5, 0.6388], ["Sn", "1c", 0.5, 0.5, 0.5], ["Sn", "1d", 0, 0, 0.5], ["Sn", "2g", 0, 0.5, 0.8658]], "relaxed_in": "r²SCAN", "starting_structure": "a calculated one from the Alexandria database"}, "values": {"plasma_frequency_eV": 4.29, "rms_fermi_velocity_1e5_m_per_s": 7.68, "resistivity_times_mean_free_path_1e-16_ohm_m2": 22.7, "lowest_plasma_frequency_eV": 2.46, "highest_plasma_frequency_eV": 4.96, "resistivity_times_mean_free_path_along_best_axis_1e-16_ohm_m2": 17.4, "resistivity_times_mean_free_path_along_worst_axis_1e-16_ohm_m2": 56.5}, "ground_state": {"method": "r²SCAN", "program": "dft", "energy_above_hull_meV_per_atom": 2, "magnetic_order": "none"}, "notes_on_the_results": {"notes": ["The plasma frequency is 4.96 eV in the ab plane and 2.46 along c, with a root mean square of 4.29. On their own k-mesh, these sums have 0.29 states per eV and atom at the Fermi level.", "The resistivity times λ is 17.4 × 10⁻¹⁶ Ω m² in the ab plane and 56.5 along c, with a harmonic mean of 22.7."]}, "run_times": {"this_property": ["r²SCAN single point with band energies (10 atoms, 196 k-points, bands at 40 k-points): 40 s on 4 vCPUs (AMD EPYC).", "r²SCAN single point with band energies, 11 runs (10 atoms, 196 k-points): from 21 s (bands at 92 k-points) to 99 s (bands at 1,848 k-points) on 16 vCPUs (AMD EPYC), summing to 9.4 min.", "BoltzTraP2, band interpolation and Boltzmann transport, 5 runs (10 atoms): from 3 s (5 bands, 40 irreducible k-points) to 15 s (6 bands, 1,350 irreducible k-points) on 4 vCPUs (AMD EPYC), summing to 36 s.", "BoltzTraP2, band interpolation and Boltzmann transport (10 atoms, 6 bands, 3,696 irreducible k-points): 93 s on 32 vCPUs (AMD EPYC).", "Together these used 3.4 vCPU-hours."]}}